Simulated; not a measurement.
{"formula": "La5NiRe3O16", "space_group": "P-1", "property": "effective masses", "method": {"name": "r²SCAN+U without spin–orbit coupling or phonons, as the bare bands' conductivity masses, averaged over each edge's carriers at 300 K", "program": "The DFT code and BoltzTraP2 26.3.1"}, "notes": ["A carrier's mass is the harmonic mean over directions.", "The distance to the next band is the least at one k-point, among the states within 0.1 eV of the edge.", "A density-of-states mass is that of one band with both spins which would hold as many carriers.", "Spin–orbit coupling on its heavy atoms can change the masses markedly.", "The moments are held in their order, which a real crystal may have lost at 300 K. Another order, even of nearly the same energy, can halve or double a heavy mass.", "Values are capped at 50 mₑ. A heavier mass is only rough, and the interpolation's noise can make it far too light.", "These masses can depend strongly on the U, and with the same U two codes differed by a quarter in one of our tests. Real carriers in such a crystal may hop as small polarons, which are left out.", "Coordinates of k are in the reciprocal axes of the conventional cell.", "The remaining notes are on the crystal's structure and ground state.", "The magnetic orders were compared without spin–orbit coupling, which is strong on Re, and can change which is lowest.", "r²SCAN+U can choose the wrong magnetic order, or give one to a crystal that really has none."], "caution": "Some of these results are doubtful; see the notes after them.", "structure": {"cell": {"a": 5.635, "b": 5.637, "c": 10.166, "alpha": 93.51, "beta": 93.25, "gamma": 90.83}, "sites": [["La", "1a", 0, 0, 0], ["La", "2i", 0.033, 0.5051, 0.7032], ["La", "2i", 0.4868, 0.9745, 0.3038], ["Ni", "1h", 0.5, 0.5, 0.5], ["Re", "1b", 0, 0, 0.5], ["Re", "2i", 0.444, 0.4436, 0.1048], ["O", "2i", 0.0696, 0.0725, 0.6851], ["O", "2i", 0.1846, 0.286, 0.4663], ["O", "2i", 0.2251, 0.2208, 0.1752], ["O", "2i", 0.2285, 0.6953, 0.134], ["O", "2i", 0.3012, 0.8073, 0.4987], ["O", "2i", 0.2973, 0.7641, 0.8654], ["O", "2i", 0.3104, 0.3046, 0.9348], ["O", "2i", 0.4571, 0.4559, 0.6986]], "relaxed_in": "r²SCAN+U (U = 2.4 eV on Ni)", "starting_structure": "a measured one from the Crystallography Open Database"}, "values": {"electron_mass_mₑ": 13, "electron_masses_by_direction_mₑ": {"at 11° from the normal to the ac plane": 6.6, "at 8° from [10−1]": 20, "at 31° from the normal to the bc plane": 40}, "electron_density_of_states_mass_mₑ": 8.1, "effective_density_of_conduction_states_at_300_K_per_cm3": 5.7e+20, "conduction_bottom_at": "near k = (0.3, 0.41, −0.48)", "distance_to_the_next_conduction_band_of_its_spin_eV": 0.01, "distance_to_the_conduction_bottom_of_the_other_spin_eV": 0.06, "hole_mass_mₑ": 6.3, "hole_masses_by_direction_mₑ": {"at 15° from [1−10]": 3.7, "at 15° from c": 5.2, "at 8° from [110]": "over 50"}, "hole_density_of_states_mass_mₑ": 4.5, "effective_density_of_valence_states_at_300_K_per_cm3": 2.4e+20, "valence_top_at": "zone-boundary point k = (0.5, 0.5, −0.5)", "distance_to_the_next_valence_band_of_its_spin_eV": 0.2, "distance_to_the_valence_top_of_the_other_spin_eV": 0.31}, "ground_state": {"method": "r²SCAN+U", "program": "dft", "energy_above_hull_meV_per_atom": 16, "magnetic_order": "ferrimagnetic"}, "notes_on_the_results": {"notes": ["The conduction band comes within 0.02 eV of its bottom at the zone-boundary point k = (0.5, 0.5, −0.5) too.", "Holes, whose edge lies at the zone-boundary point k = (0.5, 0.5, −0.5): 3.73 mₑ at 15° from [1−10], 5.18 at 15° from c and 56 at 8° from [110], with a harmonic mean of 6.26. Their density-of-states mass, that of one band with both spins which would hold as many carriers as all their valleys do, is 4.53 mₑ. At the edge's own wavevector, the next band of its spin lies 0.30 eV lower. Among the states within 0.1 eV of the edge, that vertical distance falls to about 0.20 eV. The other spin's edge lies about 0.31 eV lower.", "The gap of these bands, 0.42 eV, is well under HSE06's, 1.44, but HSE06 can overstate the gaps of such compounds, so either may be the nearer.", "The real crystal may be a metal, without these band edges.", "The remaining notes are on the crystal's structure and ground state.", "The crystal has moments on Re, which has no U, and in our tests on such compounds the gap in r²SCAN+U was typically a third of HSE06's."], "on_the_method": {"known_error": "We have no test on magnets or on bands as narrow as its electrons' and holes', whose masses depend strongly on the functional and the U, and whose real carriers often hop as small polarons."}}, "run_times": {"this_property": ["r²SCAN+U single point with band energies, 6 runs (25 atoms, 128 k-points, spin-polarised): from 43 s (bands at 1 k-point) to 2.3 min (bands at 320 k-points) on 16 vCPUs (AMD EPYC), summing to 9.2 min.", "BoltzTraP2, band interpolation and Boltzmann transport (25 atoms, 9 bands, 409 irreducible k-points): 7 s on 4 vCPUs (Intel Xeon).", "Together these used 2.5 vCPU-hours."]}}